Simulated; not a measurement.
{"formula": "Rb6TcF12", "space_group": "P-1", "property": "magnetic ground state among collinear orders", "method": {"name": "r²SCAN", "program": "dft", "known_error": "On oxides and halides that come out as metals without a U in our tests, it told rightly whether a magnet has a net moment or is an antiferromagnet in 25 of 44, and gave moments to 32 of 38 that have no magnetic order. Its competing phases and elements may have used any of our builds. Put on one zero, their energies agreed within 0.13 meV per atom in nine of ten, but about one magnetic run in fifty ended in another state."}, "notes": ["The moments are spins alone, and a site's is that within a sphere whose radius is about 0.4 of its atom's shortest bond. That holds only a third to three quarters of a 4d or 5d ion's spin.", "A label such as F2 counts that element's sites, in the structure's order.", "Without a U, r²SCAN can turn an insulating oxide or halide with moments into a metal.", "r²SCAN can give a metal moments that are too large, or that the real one lacks, and can choose the wrong order."], "caution": "Some of these results are doubtful; see the notes after them.", "structure": {"cell": {"a": 7.816, "b": 7.877, "c": 7.921, "alpha": 99.85, "beta": 100.27, "gamma": 99.94}, "sites": [["Rb", "2i", 0.1457, 0.3308, 0.5873], ["Rb", "2i", 0.3333, 0.6061, 0.1467], ["Rb", "2i", 0.4197, 0.8476, 0.6711], ["Tc", "1a", 0, 0, 0], ["F", "2i", 0.0154, 0.9229, 0.7685], ["F", "2i", 0.085, 0.2314, 0.9841], ["F", "2i", 0.1732, 0.6016, 0.414], ["F", "2i", 0.2365, 0.9682, 0.0745], ["F", "2i", 0.3996, 0.5775, 0.8278], ["F", "2i", 0.4067, 0.1612, 0.6007]], "relaxed_in": "r²SCAN", "starting_structure": "a calculated one from the Alexandria database"}, "values": {"magnetic_order": "ferromagnetic", "kind_of_order_is_decided_in_this_method": false, "net_moment_μB_per_formula_unit": 2.95, "magnetisation_T": 0.074, "site_moments_μB": {"Tc": 1.07, "F2": 0.03, "F4": 0.1, "F1": 0.03, "F6": 0.16, "F3": 0.15, "F5": 0.16}, "spin_polarisation_at_fermi_level_percent": -45, "whole_band_gap_of_the_insulating_spin_eV": 0.5, "list_of_orders": [{"order": "parallel spins", "energy_meV_per_magnetic_atom": 0}, {"order": "spins opposed in all of the Tc–Tc pairs at 7.82 Å, all at 7.88 Å and all at 7.92 Å", "energy_meV_per_magnetic_atom": 0.2}, {"order": "spins opposed in none of the Tc–Tc pairs at 7.82 Å, none at 7.88 Å and all at 7.92 Å", "energy_meV_per_magnetic_atom": 1.7}, {"order": "spins opposed in all of the Tc–Tc pairs at 7.82 Å, none at 7.88 Å and none at 7.92 Å", "energy_meV_per_magnetic_atom": 2.1}]}, "ground_state": {"method": "r²SCAN", "program": "dft", "energy_above_hull_meV_per_atom": 102}, "notes_on_the_results": {"notes": ["By their coarse meshes of k-points, the list's energies can be several meV off.", "The polarisation is averaged over about 0.1 eV, and is negative since it favours the minority spin.", "The crystal's relaxation began in space group R-3 with 19 atoms in the primitive cell, and didn't keep that symmetry.", "The magnetic order is undecided, since the lowest states are too close to rank with confidence. One of them has opposed spins and no net moment, and the values are for another.", "This is the lowest state found from 12 collinear starts. The list's distances and energies, per Tc, are from rougher runs with fewer k-points, on one structure close to the final one. With the two compared states relaxed and with the full k-points, the best other state lies 0.2 meV per Tc higher. The list leaves out further states, from +2.3 up.", "The starting structure's symmetry leaves electrons in a partly filled degenerate level, so strains that split it were tried too, and led to this state.", "Parallel spins gain 18.2 meV per Tc on leaving the crystal's symmetry, under which the electrons share a degenerate level's orbitals equally. That comes from filling some of those orbitals rather than others, together with the distortion, and mostly from the filling if the atoms hardly move.", "The ground state's Fermi level lies less than 0.1 eV below a gap of about 0.4 eV, with 1 hole between them for every 19 atoms. It is a half-metal, with its gap in the majority spin. The polarisation's average reaches an edge of that gap, so the polarisation isn't a half-metal's 100% in the other spin, and the crystal may only be near one."]}}